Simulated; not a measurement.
{"material": "amorphous Al₆₉La₂₆Si₅ oxide", "family": "amorphous high-κ oxides", "design": {"base": "Al", "second": "La", "second_percent": 26, "third": "Si", "third_percent": 5, "fourth": null, "fourth_percent": 0, "nitrogen": 0}, "nominal_atomic_percent": {"Al": 27.33, "La": 10.3, "O": 60.4, "Si": 1.98}, "method": "One cell of this glass, which learned potentials quenched from the melt and DFT then relaxed. One cell's values scatter about the glass's. Springs kept the hot anions from pairing. So fast a quench leaves more disorder than a real glass has, and the composition may really crystallise or unmix. VASP then calculated the cells in r²SCAN+rVV10 at one k-point, without spin. A cell counts as relaxed if no force is over 0.15 eV/Å. A learned potential proposes how the ions follow a strain or a field, and directions in which it slides are pinned. That can leave one cell's modulus a fifth too high. The moduli are Voigt's averages, an upper bound. Neighbours are counted within 1.32 times the cation's usual distance to its three nearest anions, and their means are over the cations. The mean bond length averages each kind of bond's median. The formation energy is from the elements' crystals and molecules, whose runs had their own cutoff and k-meshes, with no correction. The electrons' responses are plain r²SCAN's. The spectrum is of independent electrons on a finer mesh, with the empty bands raised by HSE06's shift. Tauc's line is fitted where α is 30,000 to 200,000 per cm, and no gap is given where it ends well below the cells' lowest transitions. The index is at 633 nm, from ε∞ in a finite field, with that spectrum's dispersion.", "check_against_measurements": {"summary": "Against measurements on dense films and bulk glasses of oxides and oxynitrides, this method's mean error, and its root-mean-square error in a change, were: density 1% low and 5% (45 cases); Young's modulus 18% low and 21% (29 cases); index 1% high and 3% (34 cases); dielectric constant κ 3% low and 37% (76 cases); Tauc gap 13% low and 23% (31 cases, and 1 with no value). Over amorphous materials of all sorts, they were 1% high and 2% for 50 bond lengths, and 1% high and 13% for 53 coordination numbers. No formation energy or thermal conductivity was compared.", "properties": {"density": {"bar": "met", "least_change_taken_as_resolved": "12%"}, "Young's modulus": {"bar": "missed, with an error in a change of 21% (23% among films), against a bar of 11% and 64% for predicting no change", "least_change_taken_as_resolved": "26%"}, "refractive index": {"bar": "missed, with an error in a change of 4.1% among films, against a bar of 3.5% and 19% for predicting no change", "least_change_taken_as_resolved": "7%"}, "dielectric constant κ": {"bar": "missed, with an error in a change of 37% (45% among films), against a bar of 15% and 90% for predicting no change", "least_change_taken_as_resolved": "57%"}, "Tauc gap": {"bar": "missed, with an error in a change of 23%, against a bar of 9% and 39% for predicting no change", "least_change_taken_as_resolved": "26%"}, "mean bond length": {"bar": "missed, with an error in a change of 2.7% among films, against a bar of 2% and 22% for predicting no change", "least_change_taken_as_resolved": "4%"}, "mean coordination number": {"bar": "missed, with an error in a change of 13% (15% among films), against a bar of 10% and 69% for predicting no change", "least_change_taken_as_resolved": "17%"}}}, "atoms_in_the_cell": {"Al": 28, "La": 10, "O": 61, "Si": 2}, "density_g_per_cm3": 4.258, "youngs_modulus_gpa": 126.771, "mean_coordination": 5.35, "mean_bond_length_angstrom": 2.063, "formation_energy_ev_per_atom": -3.38, "bulk_modulus_gpa": 86.607, "shear_modulus_gpa": 50.464, "failures": [], "structure_from_the_learned_potential": {"cubic_cell_side_angstrom": 10.746, "positions_angstrom": {"Al": [[4.647, 6.592, 4.509], [7.495, 1.944, 5.255], [4.232, 6.658, 1.44], [6.729, 4.733, 2.323], [10.19, 9.848, 9.354], [7.919, 4.078, 10.234], [7.761, 4.82, 5.571], [1.682, 0.107, 10.682], [3.384, 1.91, 9.342], [5.289, 3.439, 4.137], [1.567, 7.83, 0.05], [4.571, 4.302, 9.5], [1.886, 7.031, 3.338], [2.494, 4.892, 0.583], [7.256, 8.831, 9.11], [6.72, 7.625, 2.766], [0.503, 1.273, 7.924], [2.183, 8.641, 8.116], [4.615, 10.275, 9.215], [3.25, 8.931, 5.373], [0.049, 4.212, 8.959], [9.247, 1.526, 0.452], [6.588, 0.285, 2.257], [2.583, 3.928, 3.859], [8.96, 0.727, 3.38], [6.34, 5.957, 8.289], [4.156, 2.537, 1.757], [4.274, 7.316, 9.515]], "La": [[2.648, 5.413, 6.824], [0.194, 9.756, 5.611], [3.689, 9.832, 2.207], [3.48, 1.398, 5.912], [9.573, 6.978, 7.737], [9.882, 9.097, 1.7], [6.857, 1.767, 8.163], [7.103, 9.377, 5.424], [10.661, 3.333, 5.641], [10.25, 5.317, 1.295]], "O": [[3.487, 0.089, 10.428], [2.108, 6.509, 1.377], [10.707, 0.595, 2.81], [1.716, 1.302, 9.207], [2.337, 3.464, 5.664], [7.759, 8.607, 7.464], [2.407, 7.156, 9.334], [6.427, 4.374, 9.277], [6.416, 9.262, 2.293], [4.202, 2.855, 10.645], [1.18, 9.362, 9.476], [0.381, 5.14, 7.5], [10.626, 7.302, 0.283], [7.099, 0.781, 3.859], [6.312, 7.33, 9.409], [4.329, 4.878, 4.574], [1.943, 8.679, 4.156], [2.476, 9.795, 6.695], [8.148, 2.34, 10.125], [4.588, 5.851, 8.324], [7.594, 0.631, 6.477], [3.489, 3.467, 8.358], [0.81, 7.936, 7.169], [0.038, 7.114, 3.171], [4.027, 8.799, 8.506], [8.069, 3.309, 6.381], [10.385, 2.723, 8.192], [9.336, 7.785, 5.426], [3.771, 7.228, 3.072], [2.002, 1.338, 1.379], [8.268, 0.62, 1.633], [4.368, 10.063, 4.665], [1.132, 4.47, 10.357], [9.081, 9.791, 3.916], [7.995, 4.577, 1.162], [0.98, 1.24, 6.228], [1.023, 2.998, 3.389], [1.567, 9.316, 1.142], [5.937, 6.285, 1.918], [5.745, 2.441, 5.537], [9.106, 2.098, 4.416], [1.809, 5.541, 4.235], [9.294, 5.355, 4.726], [10.334, 2.656, 1.252], [2.967, 4.022, 1.991], [4.196, 8.092, 0.444], [8.416, 7.116, 2.842], [4.079, 5.509, 0.016], [10.404, 0.265, 10.684], [5.048, 0.907, 1.777], [7.37, 5.871, 6.918], [6.891, 4.488, 4.085], [4.499, 1.017, 8.209], [5.611, 3.436, 2.3], [10.175, 10.625, 7.841], [3.772, 2.442, 3.678], [3.803, 7.341, 5.846], [6.352, 10.288, 9.425], [9.3, 4.965, 9.616], [8.851, 8.888, 9.884], [6.212, 7.355, 4.416]], "Si": [[0.722, 1.922, 2.23], [9.466, 6.864, 4.126]]}}, "structure_relaxed_by_dft": {"cubic_cell_side_angstrom": 10.74, "positions_angstrom": {"Al": [[4.643, 6.58, 4.509], [7.489, 1.947, 5.248], [4.216, 6.647, 1.44], [6.718, 4.723, 2.318], [10.196, 9.83, 9.357], [7.91, 4.072, 10.231], [7.751, 4.813, 5.566], [1.679, 0.112, 10.678], [3.38, 1.904, 9.346], [5.284, 3.424, 4.125], [1.59, 7.826, 0.051], [4.564, 4.3, 9.491], [1.883, 7.034, 3.34], [2.495, 4.873, 0.578], [7.253, 8.824, 9.115], [6.718, 7.614, 2.748], [0.496, 1.266, 7.918], [2.189, 8.644, 8.112], [4.624, 10.272, 9.22], [3.253, 8.931, 5.376], [0.041, 4.206, 8.956], [9.248, 1.52, 0.448], [6.586, 0.286, 2.247], [2.588, 3.941, 3.864], [8.952, 0.731, 3.374], [6.335, 5.957, 8.287], [4.134, 2.529, 1.761], [4.277, 7.308, 9.511]], "La": [[2.636, 5.415, 6.831], [0.194, 9.759, 5.603], [3.696, 9.823, 2.2], [3.48, 1.408, 5.926], [9.569, 6.974, 7.724], [9.895, 9.101, 1.707], [6.87, 1.765, 8.156], [7.083, 9.362, 5.414], [10.653, 3.333, 5.638], [10.24, 5.326, 1.297]], "O": [[3.486, 0.109, 10.416], [2.117, 6.501, 1.38], [10.707, 0.598, 2.82], [1.71, 1.301, 9.197], [2.335, 3.465, 5.666], [7.734, 8.591, 7.462], [2.411, 7.156, 9.316], [6.42, 4.372, 9.283], [6.415, 9.256, 2.287], [4.169, 2.87, 10.651], [1.195, 9.361, 9.48], [0.376, 5.134, 7.495], [10.639, 7.303, 0.284], [7.096, 0.791, 3.846], [6.301, 7.326, 9.416], [4.326, 4.867, 4.555], [1.945, 8.688, 4.155], [2.481, 9.8, 6.696], [8.151, 2.338, 10.119], [4.586, 5.848, 8.316], [7.579, 0.626, 6.463], [3.49, 3.456, 8.347], [0.813, 7.938, 7.168], [0.042, 7.116, 3.171], [4.038, 8.798, 8.499], [8.063, 3.303, 6.38], [10.375, 2.719, 8.183], [9.331, 7.794, 5.425], [3.769, 7.226, 3.075], [2.012, 1.346, 1.388], [8.268, 0.615, 1.626], [4.379, 10.06, 4.669], [1.126, 4.467, 10.349], [9.072, 9.787, 3.909], [7.994, 4.567, 1.165], [0.972, 1.235, 6.219], [1.019, 3.017, 3.389], [1.577, 9.316, 1.147], [5.926, 6.273, 1.906], [5.738, 2.44, 5.53], [9.099, 2.104, 4.406], [1.811, 5.548, 4.249], [9.284, 5.357, 4.729], [10.33, 2.654, 1.251], [2.967, 4.033, 2.002], [4.176, 8.085, 0.442], [8.416, 7.113, 2.834], [4.07, 5.515, 0.0], [10.412, 0.26, 10.684], [5.044, 0.908, 1.77], [7.358, 5.861, 6.912], [6.889, 4.469, 4.076], [4.505, 1.015, 8.207], [5.599, 3.426, 2.295], [10.166, 10.61, 7.845], [3.758, 2.437, 3.678], [3.802, 7.338, 5.843], [6.359, 10.286, 9.433], [9.29, 4.961, 9.611], [8.854, 8.87, 9.879], [6.212, 7.334, 4.401]], "Si": [[0.724, 1.93, 2.235], [9.461, 6.866, 4.125]]}}, "run_times": ["melt and quench on the learned potential PET-MAD-S 1.6 (with VASP's single points, to correct its pressure), 6 runs (101 atoms): 7,630 to 7,749 s each on 4 vCPUs (AMD EPYC).", "r²SCAN+rVV10 relaxation in VASP, 6 runs (101 atoms): 283 to 1,018 s each on 16 vCPUs (AMD EPYC, Intel Xeon).", "r²SCAN response to a field in VASP, 4 runs (101 atoms): 1,246 to 2,435 s each on 16 vCPUs (AMD EPYC, Intel Xeon).", "r²SCAN+rVV10 force constants in VASP, 4 runs (101 atoms): 632 to 1,059 s each on 16 vCPUs (AMD EPYC, Intel Xeon).", "r²SCAN+rVV10 elastic constants in VASP, 6 runs (101 atoms): 897 to 1,578 s each on 16 vCPUs (AMD EPYC, Intel Xeon).", "HSE06 levels in VASP, 4 runs (101 atoms): 150 to 358 s each on 16 vCPUs (AMD EPYC, Intel Xeon).", "r²SCAN optical spectrum in VASP, 4 runs (101 atoms): 541 to 839 s each on 16 vCPUs (AMD EPYC)."]}